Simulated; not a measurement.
{"formula": "W4Cr2Al3C3", "space_group": "C2/c", "property": "electric field gradients and quadrupole couplings", "method": {"name": "r²SCAN", "program": "dft", "known_error": "In our tests on 74 crystals, none a known magnet or with a U, 83 quadrupole couplings lay typically 10% from the measured ones, but small ones can be far off, and in four salts with nearly degenerate d orbitals Fe's Mössbauer splittings were mostly 1.6 to 3 times too large."}, "notes": ["The gradients are for atoms at rest. Vzz is the tensor's principal value of largest size. A coupling is the size of eQVzz/h, for the isotope's tabulated quadrupole moment Q (Stone, IAEA, INDC(NDS)-0833, 2021). A site's number counts its element's sites in the structure's order.", "Spin–orbit coupling is left out, which can move the gradients at and beside W. In our tests it moved some heavy elements' by next to nothing, and Bi's in Bi₂Se₃ by over half.", "We haven't compared a gradient at W1 and W2 with measurement, so the known error doesn't cover it.", "The gradients are those of the magnetic state, whose order, uneven filling of the orbitals or slight distortion can give a site a gradient or an asymmetry that the structure's symmetry forbids. Where it makes a site's atoms differ, the largest is given. An NQR line leaves out the hyperfine field of that order, which would split it.", "The remaining notes are on the crystal's structure and ground state.", "r²SCAN puts the magnetic metals Cr, Fe and Co too low in energy beside many of their compounds, so one that has been made can seem unstable, most of all where that element is among its competing phases.", "r²SCAN can give a metal moments that are too large, or that the real one lacks, and can choose the wrong order."], "values": {"sites": {"W1": {"Vzz_1e21_V_per_m2": 5.33, "asymmetry": 0.42}, "W2": {"Vzz_1e21_V_per_m2": 5.3, "asymmetry": 0.42}, "Cr": {"Vzz_1e21_V_per_m2": 1.8, "asymmetry": 0.62, "isotope": "53Cr", "quadrupole_coupling_size_MHz": 6.52, "highest_NQR_line_MHz": 3.46}, "Al1": {"Vzz_1e21_V_per_m2": -3.87, "asymmetry": 0.01, "Vzz_axis": "at 38° to its shortest bond (to Cr)", "isotope": "27Al", "quadrupole_coupling_size_MHz": 13.7, "highest_NQR_line_MHz": 4.11}, "Al2": {"Vzz_1e21_V_per_m2": -3.85, "asymmetry": 0.01, "Vzz_axis": "at 38° to its shortest bond (to Cr)", "isotope": "27Al", "quadrupole_coupling_size_MHz": 13.6, "highest_NQR_line_MHz": 4.09}, "C1": {"Vzz_1e21_V_per_m2": 0.9, "asymmetry": 0.03}, "C2": {"Vzz_1e21_V_per_m2": -0.59, "asymmetry": 0.18}}}, "structure": {"cell": {"a": 8.869, "b": 5.112, "c": 13.846, "beta": 102.54}, "sites": [["W", "8f", 0.1129, 0.0854, 0.0884], ["W", "8f", 0.221, 0.0836, 0.4115], ["Cr", "8f", 0.0525, 0.4166, 0.9085], ["Al", "4e", 0, 0.9154, 0.25], ["Al", "8f", 0.1652, 0.4193, 0.2502], ["C", "4c", 0.25, 0.25, 0], ["C", "8f", 0.0808, 0.2576, 0.5001]], "relaxed_in": "r²SCAN", "starting_structure": "a calculated one from the Open Quantum Materials Database"}, "ground_state": {"method": "r²SCAN", "program": "dft", "energy_above_hull_meV_per_atom": 134, "magnetic_order": "ferromagnetic"}, "notes_on_the_results": {"notes": ["By Löwdin's projections, Al1's p orbital along the axis of Vzz holds 0.98 electrons, and the two across it 0.67 each on average; Al2's p orbital along the axis of Vzz holds 0.98 electrons, and the two across it 0.68 each on average. These counts move charge from anions to cations, so they compare only between sites with like neighbours, and to about 0.03 electron. In our tests such counts followed large changes of a gradient, but not always those of about 10%.", "At W1, W2, Cr, C1 and C2, a coarser mesh of k-points may change the gradient by up to a quarter, or by 0.04 × 10²¹ V/m² where it is small."]}, "run_times": {"this_property": ["r²SCAN single point with electric field gradients, 2 runs (24 atoms, spin-polarised): 1.9 min (300 k-points) and 3.8 min (676 k-points) on 16 vCPUs (Intel Xeon).", "r²SCAN single point (24 atoms, 300 k-points, spin-polarised): 2.4 min on 16 vCPUs (Intel Xeon).", "Together these used 2.2 vCPU-hours."]}}